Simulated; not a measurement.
{"material": "amorphous Hf₅₁Al₂₀Y₁₅La₁₄ oxide", "nominal_atomic_percent": {"Al": 7.26, "Hf": 18.51, "La": 5.08, "O": 63.7, "Y": 5.44}, "how_its_cells_were_made": "The learned potential PET-MAD-S 1.6 cooled 6 melts of about 101 atoms (starting temperature 4100 to 4500 K) at 90 to 99 K/ps, with its pressure corrected to DFT's, to 45% of their starting temperature, and then to 300 K in a few ps. VASP, in r²SCAN+rVV10 without spin, then relaxed each glass's atoms and volume at 0 K. Springs kept the hot anions from pairing. So fast a quench leaves more disorder than a real glass has, and the composition may really crystallise or unmix.", "cell": "Number 6 of 6. One cell's values scatter about the glass's.", "atoms_in_the_cell": {"Al": 7, "Hf": 18, "La": 5, "O": 63, "Y": 6}, "structure": {"method": "A learned potential's quench, last relaxed in r²SCAN+rVV10 by our DFT code.", "cubic_cell_side_angstrom": 10.943, "positions_angstrom": {"Al": [[6.23, 9.71, 8.88], [8.97, 9.52, 1.52], [1.13, 5.72, 5.13], [3.51, 4.09, 5.7], [4.17, 1.17, 10.02], [0.28, 6.25, 2.25], [3.32, 3.57, 9.78]], "Hf": [[9.0, 6.85, 7.17], [2.44, 3.82, 2.51], [2.11, 8.51, 2.86], [4.9, 6.02, 2.87], [6.71, 4.0, 10.21], [10.7, 2.67, 4.14], [0.84, 5.2, 8.16], [0.95, 8.71, 6.71], [6.9, 7.13, 10.66], [0.54, 3.06, 0.23], [8.44, 4.27, 1.96], [1.25, 10.34, 0.29], [3.16, 0.71, 4.42], [10.87, 10.4, 4.07], [5.22, 2.42, 1.78], [9.13, 3.01, 7.49], [8.78, 10.2, 7.0], [7.57, 0.4, 3.68]], "La": [[7.91, 7.35, 3.65], [5.36, 1.79, 7.04], [1.24, 1.48, 7.51], [5.11, 9.49, 1.57], [8.81, 1.04, 10.48]], "O": [[5.92, 5.67, 9.43], [1.99, 10.31, 7.27], [10.7, 2.93, 6.17], [9.56, 5.87, 2.5], [7.39, 0.03, 5.74], [1.04, 10.3, 2.39], [0.11, 6.58, 6.36], [9.52, 0.95, 3.87], [10.51, 10.31, 6.05], [0.65, 3.43, 9.06], [1.24, 5.07, 1.31], [8.45, 8.01, 0.81], [3.36, 2.23, 8.62], [0.29, 1.2, 10.65], [4.56, 0.09, 5.74], [8.13, 5.88, 5.63], [4.41, 4.3, 1.72], [1.32, 9.02, 4.75], [7.02, 2.93, 1.02], [3.63, 9.79, 3.58], [3.95, 7.56, 9.77], [2.72, 0.19, 10.09], [2.54, 7.67, 7.36], [7.76, 5.35, 0.33], [3.64, 4.74, 4.07], [10.08, 9.98, 0.24], [5.4, 8.68, 7.68], [5.53, 7.08, 4.49], [4.89, 0.8, 0.7], [1.14, 6.76, 3.72], [7.83, 10.36, 8.76], [3.32, 7.0, 2.17], [9.71, 1.14, 8.03], [5.12, 0.17, 8.87], [5.99, 7.2, 1.59], [1.19, 1.05, 4.67], [4.97, 2.96, 10.26], [2.85, 5.12, 9.16], [2.19, 5.03, 6.44], [6.21, 1.83, 3.47], [5.05, 4.36, 6.51], [8.9, 3.48, 3.77], [10.13, 8.56, 7.84], [6.62, 9.57, 3.53], [0.48, 6.34, 9.65], [9.55, 3.24, 0.61], [7.81, 2.86, 9.1], [3.48, 2.02, 2.95], [8.23, 7.19, 9.03], [0.61, 7.73, 1.36], [0.77, 2.58, 2.29], [1.27, 8.89, 9.83], [6.8, 5.05, 3.03], [7.92, 0.0, 1.63], [2.59, 3.04, 0.35], [7.56, 2.76, 6.39], [3.29, 2.35, 5.78], [8.04, 8.44, 6.16], [9.41, 9.24, 3.22], [2.85, 9.18, 1.0], [9.68, 4.96, 7.88], [6.17, 9.01, 10.45], [1.04, 4.26, 4.12]], "Y": [[5.65, 9.14, 5.48], [10.11, 8.01, 10.1], [3.29, 9.4, 8.78], [6.9, 4.29, 5.07], [4.34, 6.41, 8.01], [2.3, 6.95, 10.93]]}}, "density": {"method": "The volume that VASP's r²SCAN+rVV10 gave after the learned potential's quench.", "known_error": "It was 4% from the measured density (root mean square) in 45 oxide glasses and dense films.", "g_per_cm3": 7.14}, "thermal_conductivity": {"method": "Calculated by the harmonic theory of Allen and Feldman, in r²SCAN+rVV10 without spin, by our plane-wave PAW DFT code. That relaxed the cell's atoms again at its volume, to 0.003 eV/Å, and found its force constants by perturbation theory, at 500 eV and Γ. They were interpolated to 4×4×4 wavevectors, with the long-ranged forces of the Born charges. A mode's diffusivity sums its couplings to the others by the heat flux, and we gave that sum's delta function a Gaussian's standard deviation of 1.1 meV, which is four spacings of the lower half of the modes. The modes have Bose–Einstein statistics, and the structure is frozen at every temperature. Anharmonicity, the long free paths of sound waves, any electrons' heat and a film's interfaces are left out.", "known_error": "It usually reads low, and it failed its check on films. For about 55 bulk oxide glasses at room temperature, it gave a median 0.8 of the measured value, and 0.65 to 1.1 for eight in ten. About a quarter of those were measured as diffusivities, which we multiplied by our own heat capacities. For 19 oxide and nitride films the median was 0.8 too, but that range was 0.5 to 1.6, and it predicted the changes between one laboratory's films no better than assuming none. In–Zn and In–Ga–Zn oxides read 0.45 to 0.75, and no oxide of Hf or Zr could be checked. Other temperatures are nearly unchecked, and the cold values can be much lower still, as Si₃N₄'s was at 100 K.", "at_300_k_w_per_m_k": 0.811, "along_x_y_and_z_at_300_k_w_per_m_k": [0.833, 0.819, 0.782], "by_temperature_w_per_m_k": {"100 K": 0.411, "150 K": 0.563, "200 K": 0.674, "250 K": 0.754, "300 K": 0.811, "400 K": 0.883, "500 K": 0.924, "600 K": 0.948}}, "dielectric_response": {"method": "Perturbation theory in r²SCAN+rVV10 by our DFT code, on a shifted 2×2×2 mesh, with the ions' part from the harmonic modes at Γ. One soft mode can dominate that part in a cell.", "known_error": "These weren't themselves checked against measurements. In 356 oxide cells both constants were a median 2% above those of a method in VASP, whose static constant erred by about 25% against measured oxides. That one was 1.6 to 1.8 times too high for five of nine films with much La or Zr, and only 0.4 to 0.6 of the four highest measured constants, those of Nb₂O₅, SrTa₂O₆, LaLuO₃ and a bismuth borate.", "electronic_dielectric_constant": 3.94, "static_dielectric_constant": 17.8, "mean_born_charges_e": {"Al": 2.85, "Hf": 4.84, "La": 4.18, "O": -2.39, "Y": 3.78}}, "run_times": ["r²SCAN+rVV10 relaxation, perturbation theory with a field and Allen–Feldman sums in our DFT code (99 atoms): 988 s on 16 vCPUs (Intel Xeon)."]}